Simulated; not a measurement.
{"formula": "Sc2N", "space_group": "R-3m", "property": "orbital make-up of the electronic states", "method": {"name": "r²SCAN, with Löwdin's projections of the states", "program": "our DFT code", "known_error": "In our tests on 61 crystals, our DFT code and VASP agreed within 0.05 eV on a centre and 1 point on a share nine times in ten, but another choice of orbitals often changes a share by 10 to 60% of itself, and typically moves a centre by 0.1 eV, or by 0.3 for an early metal's d and 0.7 for a metal's p."}, "notes": ["Our DFT code projects the states on free atoms' orbitals, made orthogonal by Löwdin's method, and our own script averages over energy, so counts and shares are approximate.", "A shell's centre is the mean energy of the middle 80% of its filled states, over all its element's atoms, and its marks are the means around their 10% and 90% points. Its count includes its share of the bonds, so a formally empty shell has one too.", "What a shell has below the lowest energy that is counted, as in the 2s bands of N, O and F, is left out, so its count can be short.", "Energies are from the Fermi level, and states are counted down to −12 eV. A shell may have gaps between its marks, so its centre is a mean and needn't be a level. Weight in a distant band can pull a mark far out, and the centre too.", "Densities of states are of both spins, and are converged to about 5%, except beside narrow peaks and in dips. Those at the Fermi level are averaged over about 0.1 eV, so beside a steep edge they take in its tail.", "The rest of the states lies in shells that aren't named, such as most elements' outer s, or in no orbital, as between the atoms. Most metals' empty p shells aren't projected on, so their neighbours' counts and shares take in part of that weight.", "The d shell of Sc is wide enough to take in part of the neighbours' states, so its weight in the filled states and at the Fermi level can be too high."], "caution": "The crystal's structure or ground state is in some doubt; see the notes after the results.", "values": {"filled_shells": {"Sc 3d": {"electrons_per_atom": 1.7, "centre_eV": -2.2, "lower_mark_eV": -5.0, "upper_mark_eV": -0.2}, "N 2p": {"electrons_per_atom": 4.2, "centre_eV": -4.35, "lower_mark_eV": -5.3, "upper_mark_eV": -3.5}}, "states_at_the_fermi_level_per_eV_per_atom": 0.47, "mean_states_per_eV_per_atom_in_ranges_from_the_fermi_level": {"−1.5 to 0 eV": 0.5, "−0.3 to 0 eV": 0.5, "0 to 0.3 eV": 0.51, "0 to 1.5 eV": 0.67}, "shares_at_the_fermi_level_percent": {"Sc 3d": 91, "N 2p": 2, "the rest": 7}, "states_at_the_fermi_level_per_eV_per_atom_of_its_element": {"Sc 3d": 0.64, "N 2p": 0.027}}, "structure": {"cell": {"a": 3.22, "c": 32.254}, "sites": [["Sc", "6c", 0, 0, 0.1287], ["Sc", "6c", 0, 0, 0.2956], ["N", "3a", 0, 0, 0], ["N", "3b", 0, 0, 0.5]], "relaxed_in": "r²SCAN", "starting_structure": "a calculated one from the Alexandria database"}, "ground_state": {"method": "r²SCAN", "program": "our DFT code", "energy_above_hull_meV_per_atom": 53, "magnetic_order": "ferrimagnetic", "kind_of_order_is_decided_in_this_method": false}, "notes_on_the_results": {"notes": ["Within 1.5 eV of the Fermi level the density of states, per eV and atom and averaged over about 0.1 eV, is highest (0.93) at +0.85 eV. Within 1.5 eV of the Fermi level it is lowest (0.41) at the lower end of that range.", "The remaining notes are on the crystal's structure and ground state.", "DFT often gives a metal weak moments that the real one lacks, so this one's may not be real."]}, "run_times": {"this_property": ["Our DFT code, r²SCAN single point with density of states, 2 runs (6 atoms, 13×13×13 k-mesh, 24×24×24 k-mesh for the density of states, spin-polarised): 54 to 83 s each on 16 vCPUs (AMD EPYC)."]}}